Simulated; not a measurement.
{"material": "amorphous Ga₀.₇Nb₀.₃O₁.₈ on Si", "family": "amorphous insulators on silicon, germanium and other cubic channels", "design": {"channel": "Si", "host": "Ga", "guest": "Nb", "share": 0.3, "nitrogen": 0}, "what": "one cell of amorphous Ga₀.₇Nb₀.₃O₁.₈", "formula": "Ga28Nb12O72", "method": "Quenched from the melt with the learned potential PET-MAD, which also gave the vibrations, and relaxed with its cell in r²SCAN (our DFT code). The gap with vibrations is from one snapshot, so its difference from the gap at rest is noisy. A gap is at Γ. It passes over one filled level for every 20 anions, and up to as many empty ones that are spread over fewer than ten atoms. The optical permittivity is from r²SCAN in VASP.", "check_against_measurements": {"summary": "This method failed its check, against internal photoemission from one group on 12 channels and photoemission from seven groups on silicon. Between channels, a change in the insulator's conduction edge over the channel's valence edge was 0.68 eV off (root mean square), where 0.5 was allowed and predicting no change gives 0.70. A change of insulator was 0.69 eV off for electrons, against 0.64, and 0.87 for holes, against 0.92. Without silica, both were about twice as far off as predicting no change. Against internal photoemission, the conduction edges of insulators other than silica lay 0.5 eV too low on silicon, on average, and 0.5 eV too high on germanium. Barriers for holes were 0.7 eV too high on average, and Al₂O₃'s and HfO₂'s on silicon 0.9 to 2.3 eV too high. Nine of the alloy channels weren't compared, SiGe among them. The channel's gap, which the barrier for electrons subtracts, is unchecked, as are the density, the permittivity and the bonds.", "properties": {}}, "caveats": ["By our own rule, a cell is partly crystallised if its cations' strongest Bragg peak is over half a perfect crystal's. Glassy ones have 0.15 to 0.4 of it, and some lie between.", "The hybrid's gaps of these glasses can miss those of real films by about 2 eV either way. Silica's is 9.9 eV against a measured 8.9 (Afanas'ev and Stesmans, 2000)."], "quench_ps": 14.4, "partly_crystallised": false, "density_g_cm3": 4.284, "optical_permittivity_zz": 3.297, "gap_ev": {"r2scan": 3.739, "hse06": 4.857, "dielectric_dependent_pbe0": 6.143, "dielectric_dependent_pbe0_with_vibrations": 6.11}, "cations": {"Ga": {"anions_around": 4.286, "median_bond_angstrom": 1.865}, "Nb": {"anions_around": 5.833, "median_bond_angstrom": 1.997}}, "largest_force_left_ev_angstrom": 0.041, "structure_from_learned_potential": {"lattice_angstrom": [[11.795, 0.0, 0.0], [0.0, 11.795, 0.0], [0.0, 0.0, 11.795]], "sites_fractional": [["O", 0.5873, 0.8271, 0.8088], ["O", 0.364, 0.5398, 0.4275], ["O", 0.4745, 0.0698, 0.394], ["Ga", 0.692, 0.3419, 0.7687], ["O", 0.1162, 0.8014, 0.3793], ["Nb", 0.2849, 0.5375, 0.2921], ["Ga", 0.6761, 0.1305, 0.8684], ["O", 0.3979, 0.8948, 0.9408], ["Nb", 0.4876, 0.1673, 0.0906], ["O", 0.0603, 0.4308, 0.9079], ["O", 0.4913, 0.4865, 0.6416], ["O", 0.5907, 0.4261, 0.8588], ["O", 0.8083, 0.4624, 0.0278], ["O", 0.7535, 0.0237, 0.7867], ["O", 0.9951, 0.7701, 0.1728], ["Nb", 0.5336, 0.2418, 0.373], ["Ga", 0.674, 0.3835, 0.9927], ["Nb", 0.3476, 0.9782, 0.3851], ["O", 0.1724, 0.2408, 0.8286], ["Nb", 0.1001, 0.4135, 0.5172], ["O", 0.4232, 0.2986, 0.4729], ["Ga", 0.7337, 0.0748, 0.2485], ["Ga", 0.1331, 0.7169, 0.764], ["Ga", 0.8231, 0.5098, 0.4141], ["O", 0.9408, 0.7051, 0.5482], ["O", 0.4968, 0.7865, 0.149], ["O", 0.2136, 0.9835, 0.7631], ["O", 0.1268, 0.5584, 0.4463], ["Ga", 0.2338, 0.2063, 0.9673], ["O", 0.2109, 0.6628, 0.2218], ["O", 0.6605, 0.9536, 0.322], ["O", 0.565, 0.3301, 0.0853], ["Ga", 0.3875, 0.88, 0.1053], ["O", 0.0893, 0.9847, 0.2124], ["O", 0.313, 0.4337, 0.8271], ["O", 0.2249, 0.867, 0.0761], ["Nb", 0.7476, 0.7025, 0.84], ["O", 0.845, 0.9715, 0.1837], ["Ga", 0.2613, 0.2542, 0.2538], ["O", 0.0443, 0.3646, 0.6656], ["O", 0.8658, 0.8311, 0.3751], ["Ga", 0.1439, 0.1248, 0.4677], ["O", 0.7594, 0.7133, 0.1616], ["O", 0.8506, 0.1985, 0.6117], ["O", 0.2415, 0.4127, 0.6046], ["Nb", 0.8439, 0.8319, 0.529], ["Ga", 0.9331, 0.0745, 0.5582], ["Ga", 0.233, 0.9128, 0.9112], ["Ga", 0.1135, 0.1076, 0.7639], ["O", 0.3833, 0.2304, 0.9884], ["O", 0.248, 0.1241, 0.3461], ["O", 0.5943, 0.3798, 0.3269], ["Nb", 0.4309, 0.7862, 0.8207], ["O", 0.8455, 0.3966, 0.782], ["Ga", 0.6622, 0.9195, 0.7137], ["Ga", 0.6094, 0.6998, 0.1044], ["O", 0.7882, 0.8185, 0.7022], ["O", 0.0288, 0.814, 0.8208], ["O", 0.583, 0.095, 0.9881], ["O", 0.6281, 0.5458, 0.1481], ["O", 0.2516, 0.7682, 0.8494], ["O", 0.3918, 0.8387, 0.6785], ["O", 0.3775, 0.0418, 0.1308], ["O", 0.1161, 0.2838, 0.4386], ["Ga", 0.3849, 0.4328, 0.5403], ["Ga", 0.8521, 0.8217, 0.2179], ["O", 0.6285, 0.201, 0.7305], ["O", 0.9828, 0.0537, 0.8307], ["O", 0.9515, 0.9283, 0.6264], ["O", 0.6997, 0.5744, 0.4663], ["O", 0.8781, 0.6203, 0.8684], ["Nb", 0.5953, 0.931, 0.4596], ["O", 0.5998, 0.1513, 0.222], ["Ga", 0.7871, 0.5544, 0.1583], ["O", 0.1884, 0.202, 0.124], ["Nb", 0.1353, 0.8069, 0.2241], ["O", 0.0104, 0.0567, 0.4201], ["O", 0.681, 0.6161, 0.7243], ["Nb", 0.9109, 0.9157, 0.8007], ["O", 0.5857, 0.0078, 0.6095], ["O", 0.4156, 0.2567, 0.2329], ["O", 0.1245, 0.568, 0.7394], ["O", 0.3993, 0.5129, 0.1905], ["Ga", 0.5311, 0.4339, 0.1973], ["O", 0.082, 0.1288, 0.6133], ["O", 0.8201, 0.8445, 0.9098], ["Ga", 0.9095, 0.4719, 0.9008], ["O", 0.3032, 0.8883, 0.2652], ["Ga", 0.2058, 0.0395, 0.1255], ["O", 0.7825, 0.0032, 0.5253], ["O", 0.2493, 0.9899, 0.5141], ["O", 0.6484, 0.1905, 0.4636], ["O", 0.713, 0.3865, 0.6172], ["O", 0.8527, 0.1662, 0.2795], ["Ga", 0.8765, 0.3534, 0.6336], ["Ga", 0.2524, 0.8976, 0.6393], ["Ga", 0.7, 0.1382, 0.6013], ["Ga", 0.4586, 0.487, 0.7993], ["O", 0.443, 0.6341, 0.8419], ["Ga", 0.6464, 0.5282, 0.6015], ["O", 0.2132, 0.3998, 0.2788], ["O", 0.1683, 0.7671, 0.6167], ["O", 0.6516, 0.6714, 0.9583], ["O", 0.7376, 0.2637, 0.916], ["O", 0.8743, 0.5144, 0.274], ["Nb", 0.1607, 0.4205, 0.7844], ["Ga", 0.959, 0.0557, 0.2698], ["O", 0.9259, 0.4353, 0.5052], ["O", 0.6769, 0.8067, 0.5145], ["Ga", 0.0876, 0.7039, 0.4969], ["O", 0.449, 0.8639, 0.4437], ["O", 0.1895, 0.053, 0.9685]]}, "structure_after_r2scan": {"lattice_angstrom": [[11.711, 0.094, -0.046], [0.094, 11.864, -0.256], [-0.046, -0.256, 11.775]], "sites_fractional": [["O", 0.5824, 0.8241, 0.7986], ["O", 0.371, 0.5544, 0.44], ["O", 0.4732, 0.072, 0.3789], ["Ga", 0.6996, 0.3496, 0.7723], ["O", 0.115, 0.805, 0.3764], ["Nb", 0.279, 0.5381, 0.3139], ["Ga", 0.677, 0.1364, 0.8657], ["O", 0.3982, 0.8919, 0.9371], ["Nb", 0.4846, 0.1699, 0.0884], ["O", 0.0632, 0.4378, 0.9087], ["O", 0.497, 0.482, 0.6432], ["O", 0.5933, 0.4289, 0.8654], ["O", 0.8096, 0.4633, 0.037], ["O", 0.7486, 0.0249, 0.7788], ["O", 0.0043, 0.7701, 0.1639], ["Nb", 0.5365, 0.2408, 0.3672], ["Ga", 0.6748, 0.3831, 0.9997], ["Nb", 0.3511, 0.9722, 0.3908], ["O", 0.163, 0.2379, 0.8375], ["Nb", 0.1052, 0.4064, 0.4994], ["O", 0.4331, 0.3017, 0.4724], ["Ga", 0.7422, 0.0781, 0.2307], ["Ga", 0.1295, 0.7126, 0.7582], ["Ga", 0.8531, 0.5569, 0.4374], ["O", 0.9278, 0.6862, 0.5182], ["O", 0.4997, 0.7901, 0.1527], ["O", 0.2101, 0.9799, 0.7659], ["O", 0.1304, 0.5605, 0.4349], ["Ga", 0.2223, 0.2075, 0.9777], ["O", 0.2179, 0.6587, 0.2283], ["O", 0.6699, 0.9636, 0.3068], ["O", 0.5605, 0.3338, 0.0872], ["Ga", 0.3919, 0.8805, 0.1012], ["O", 0.0973, 0.9839, 0.2155], ["O", 0.3145, 0.4238, 0.8173], ["O", 0.2296, 0.8647, 0.0751], ["Nb", 0.7414, 0.7047, 0.8429], ["O", 0.8551, 0.9695, 0.1742], ["Ga", 0.2604, 0.2501, 0.2726], ["O", 0.0536, 0.3573, 0.6577], ["O", 0.8643, 0.83, 0.3663], ["Ga", 0.1398, 0.1136, 0.4719], ["O", 0.7648, 0.7134, 0.1556], ["O", 0.8487, 0.1971, 0.6107], ["O", 0.2426, 0.4097, 0.5903], ["Nb", 0.8285, 0.8317, 0.5174], ["Ga", 0.93, 0.0689, 0.5577], ["Ga", 0.2323, 0.9131, 0.9127], ["Ga", 0.1082, 0.1042, 0.7689], ["O", 0.373, 0.2331, 0.9965], ["O", 0.2504, 0.1213, 0.3574], ["O", 0.5985, 0.3756, 0.3286], ["Nb", 0.427, 0.7804, 0.8136], ["O", 0.8535, 0.3952, 0.7851], ["Ga", 0.6538, 0.9167, 0.7059], ["Ga", 0.6126, 0.7005, 0.1072], ["O", 0.781, 0.8127, 0.694], ["O", 0.0166, 0.8058, 0.8098], ["O", 0.5793, 0.1018, 0.98], ["O", 0.6287, 0.5502, 0.1585], ["O", 0.2464, 0.7683, 0.8457], ["O", 0.3825, 0.8252, 0.672], ["O", 0.3802, 0.0416, 0.1289], ["O", 0.092, 0.2646, 0.4399], ["Ga", 0.388, 0.4369, 0.5399], ["Ga", 0.8599, 0.8219, 0.2088], ["O", 0.6271, 0.2136, 0.7353], ["O", 0.9779, 0.0474, 0.83], ["O", 0.9411, 0.9222, 0.6191], ["O", 0.7064, 0.5805, 0.4743], ["O", 0.8715, 0.6224, 0.8801], ["Nb", 0.6065, 0.9719, 0.4469], ["O", 0.6054, 0.1549, 0.2133], ["Ga", 0.792, 0.5567, 0.1718], ["O", 0.1865, 0.2043, 0.138], ["Nb", 0.1441, 0.8044, 0.2217], ["O", 0.0056, 0.0466, 0.4196], ["O", 0.6832, 0.6085, 0.7288], ["Nb", 0.9032, 0.9129, 0.794], ["O", 0.5852, 0.0194, 0.615], ["O", 0.4147, 0.2508, 0.2402], ["O", 0.127, 0.5632, 0.7377], ["O", 0.3883, 0.493, 0.21], ["Ga", 0.5339, 0.4395, 0.2043], ["O", 0.0773, 0.1185, 0.6176], ["O", 0.8107, 0.8503, 0.9043], ["Ga", 0.9094, 0.4764, 0.9087], ["O", 0.3076, 0.8836, 0.2674], ["Ga", 0.2097, 0.0418, 0.131], ["O", 0.7791, 0.0013, 0.5151], ["O", 0.2468, 0.9839, 0.5173], ["O", 0.644, 0.1598, 0.4589], ["O", 0.7194, 0.3836, 0.6174], ["O", 0.8601, 0.1695, 0.2669], ["Ga", 0.8848, 0.3533, 0.6315], ["Ga", 0.2443, 0.8917, 0.6381], ["Ga", 0.6963, 0.1439, 0.6094], ["Ga", 0.4592, 0.4815, 0.7998], ["O", 0.4367, 0.6304, 0.8367], ["Ga", 0.6508, 0.5241, 0.5997], ["O", 0.216, 0.391, 0.3316], ["O", 0.1556, 0.7644, 0.6119], ["O", 0.6402, 0.6777, 0.9568], ["O", 0.7439, 0.2649, 0.9208], ["O", 0.8852, 0.5404, 0.2884], ["Nb", 0.1574, 0.4166, 0.781], ["Ga", 0.9645, 0.0554, 0.2672], ["O", 0.9368, 0.4432, 0.5116], ["O", 0.6691, 0.8259, 0.5001], ["Ga", 0.0808, 0.7043, 0.4843], ["O", 0.4632, 0.8806, 0.4501], ["O", 0.1859, 0.0533, 0.9752]]}, "run_times": ["r²SCAN and HSE06 on the channel's crystal in our DFT code (8 atoms): 26 s on 16 vCPUs (Intel Xeon).", "melt, quench and vibrations of the glass with PET-MAD, 6 runs (112 atoms): 2,828 to 3,188 s each on 4 vCPUs (AMD EPYC).", "r²SCAN relaxation of the glass in our DFT code, 6 runs (112 atoms): 239 to 652 s each on 16 vCPUs (AMD EPYC).", "levels of the glass in our DFT code, once with HSE06 and twice with dielectric-dependent PBE0, 6 runs (112 atoms): 345 to 724 s each on 16 vCPUs (AMD EPYC, Intel Xeon).", "melt and quench of the insulator on the channel with PET-MAD, 10 runs (227 atoms): 725 to 1,385 s each on 16 vCPUs (AMD EPYC, Intel Xeon).", "r²SCAN relaxation of the stack in our DFT code, 10 runs (227 atoms): 119 to 285 s each on 16 vCPUs (AMD EPYC, Intel Xeon)."]}